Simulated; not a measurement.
{"conductor": "Al3Sc (L12)", "grain_boundary": "asymmetric 43.1° boundary (3 -15 5)/(13 -9 3) (Σ37)", "series": ["Asymmetric high-angle grain boundaries in Al3Sc (L12)", "The asymmetric 43.1° boundary (3 -15 5)/(13 -9 3) (Σ37) in cubic conductors"], "method_of_the_energies": "Plane-wave PAW DFT in our DFT code, at 0 K, without vibrations or spin–orbit coupling. The periodic cell has 508 atoms, and two boundaries about 17 Å apart, which an inversion makes alike. r²SCAN relaxed its atoms (to 0.015 eV/Å, on a coarser mesh, and without the program's test for saddles) and its third vector. The energies are single points on a mesh of 8 k-points in the whole zone, in a single layer along the normal, with a Gaussian smearing of 0.15 eV extrapolated to none, and with the search for lower electronic states on. Those in PBEsol and RPBE are on r²SCAN's structures, scaled evenly to each method's own bulk volume. The plane waves fade out smoothly around 450 eV in r²SCAN, 450 eV in PBEsol and 450 eV in RPBE. The boundary's energy is the excess over the perfect crystal, on the same k-points in the plane, so that much of their error cancels.", "method_of_the_resistance": "Landauer transmission at zero bias between two semi-infinite perfect crystals, from plane-wave PAW DFT in our DFT code, in r²SCAN, PBEsol and LAK (the meta-GGA of Lebeda, Aschebrock and Kümmel), all on one structure. The junction's potential comes from a slab of 728 atoms, with about 15 Å or more of each crystal, k-points that span 38 Å or more, a Gaussian smearing of 0.1 eV and no search for lower electronic states. Each crystal's potential comes from a bulk run of its own. The plane waves fade out smoothly around 330 eV in r²SCAN, 300 eV in PBEsol and 570 eV in LAK. The conductance per area, G, is averaged over the electrons' energies at 300 K, with the atoms at rest, and is summed over 26 inequivalent k-points in r²SCAN, on a fixed mesh of 8×6. With G₁ and G₂ the perfect crystals' ballistic conductances, the specific resistance is 1/G − (1/G₁ + 1/G₂)/2, a formula that takes the arriving electrons' directions to be randomised. 1 fΩ m² is 10⁻¹⁵ Ω m². The junction is one boundary of the periodic cell, cut midway to the next on each side, and not relaxed again. The program's second, refined self-consistent run was left out.", "structure_found_by": "Learned potentials only proposed the structures. 4 independent searches, and one more from their best, made 6,760 trials on the learned NEP89 and PET-MAD-XS, many with annealing, that varied the grains' slide and the boundary's number of atoms, and exchanged unlike atoms, at the crystal's own composition. The learned PET-MAD ranked the best, and another learned potential annealed the lowest again. r²SCAN relaxed 24 candidates, and this is the lowest that ended soundly, as the relaxation's mesh ranked them. No larger repeat was tried, and the search kept the boundary to a layer about 10 Å thick.", "tests": "These tests began from our usual meshes, which have a single layer of k-points along the normal. We tested one randomly drawn high-angle boundary in each of nine conductors, in r²SCAN. Grains about 1.7 times as thick changed the energy by at most 3%. Outside MoSi2, they changed the resistance by 4% in Cu and by under 2% in the rest. In six, 18 Å of each crystal in place of 11, and a finer sum over k-points, each changed the resistance by under 1%. MoSi2's changed by 7% with a longer slab and by 2% with a finer sum. Searches twice as long, from other seeds, changed the energy by at most 1.9% for eight boundaries in elemental metals and eight in compounds, but two of their resistances by 5 and 9%. For one boundary each in CoAl, RhAl, IrAl, NiSi and NiSi2, 22 Å of each crystal in place of 15 changed the resistance by at most 0.4%, though a crystal's potential had strayed by up to 0.5 eV. On 15 ordered grain boundaries in 11 conductors, 25 Å of each crystal in the slab changed the resistance by at most 0.5%. As a second code, SIESTA with TBtrans repeated 21 of our smaller general boundaries and faults in PBEsol, on the same structures and by the same formula. Of those, 9 had guests, and all were drawn at random. Our DFT code's whole resistance differed from SIESTA's by a median 0.9%, and by at most 19%.", "lab_check": "We found no usable measurement of the resistance of a boundary or fault in such a compound. On elemental metals' clean boundaries this method missed its lab check, as in earlier studies, since real polycrystals resisted up to several times as much. These energies haven't been compared with measurements.", "geometry": {"chosen": "At random, from the boundaries with unlike planes on the two sides that fit a small periodic cell, are turned by over 15° and lie over 10° from a symmetric one, leaving out those near Σ3 to Σ11. It stands for a general boundary, but isn't a draw from a real film's.", "lower grain": {"plane": "(3 -15 5)", "along_x": "[0 -1 -3]"}, "upper grain": {"plane": "(13 -9 3)", "along_x": "[0 -1 -3]"}, "disorientation_deg": 43.1, "that_smallest_equivalent_rotation's_axis_from_the_boundary's_normal_deg": 90, "sigma": 37, "largest_strain_of_either_grain_in_the_plane_percent": 0.0, "r²SCAN_lattice_constants_A": [4.087, 4.087, 4.087]}, "energy_J_m2": {"r²SCAN": 1.19, "PBEsol": 1.18, "RPBE": 1.0}, "resistance": {"r²SCAN": {"specific_resistance_fOhm_m2": 1.93, "conductance_per_fOhm_m2": 0.2716, "perfect_crystal's_ballistic_conductance_per_fOhm_m2": {"lower grain": 0.575, "upper grain": 0.566}, "percent_of_channels_reflected": {"lower grain": 52.7, "upper grain": 52.0}, "percent_that_must_reflect_for_want_of_a_channel_at_the_same_wavevector_of_this_cell": {"lower grain": 4.0, "upper grain": 2.0}, "change_in_the_resistance_on_every_other_k_point_percent": 0.1}, "PBEsol": {"specific_resistance_fOhm_m2": 1.9, "conductance_per_fOhm_m2": 0.2746, "perfect_crystal's_ballistic_conductance_per_fOhm_m2": {"lower grain": 0.577, "upper grain": 0.568}, "percent_of_channels_reflected": {"lower grain": 52.4, "upper grain": 51.7}, "percent_that_must_reflect_for_want_of_a_channel_at_the_same_wavevector_of_this_cell": {"lower grain": 4.0, "upper grain": 3.0}, "change_in_the_resistance_on_every_other_k_point_percent": 0.5}, "LAK": {"specific_resistance_fOhm_m2": 1.95, "conductance_per_fOhm_m2": 0.2695, "perfect_crystal's_ballistic_conductance_per_fOhm_m2": {"lower grain": 0.574, "upper grain": 0.566}, "percent_of_channels_reflected": {"lower grain": 53.0, "upper grain": 52.3}, "percent_that_must_reflect_for_want_of_a_channel_at_the_same_wavevector_of_this_cell": {"lower grain": 4.0, "upper grain": 2.0}, "change_in_the_resistance_on_every_other_k_point_percent": 0.2}}, "its_range_across_methods_as_percent_of_their_mean": 3.1, "resistivity_that_one_such_boundary_across_a_line_every_10_nm_would_add_uOhm_cm": {"r²SCAN": 19.3, "PBEsol": 19.0, "LAK": 19.5}, "resistance_over_that_of_a_wall_that_scatters_every_electron_at_random": {"r²SCAN": 1.1, "PBEsol": 1.1, "LAK": 1.1}, "copper_by_the_same_methods": {"of": "the same boundary", "specific_resistance_fOhm_m2": {"r²SCAN": 0.206, "PBEsol": 0.205, "LAK": 0.211}, "this_one's_over_that": {"r²SCAN": 9.4, "PBEsol": 9.3, "LAK": 9.2}}, "another_form_of_this_boundary": {"about": "In r²SCAN, the highest form on which one of the searches ended, as the relaxation's mesh ranked them.", "energy_J_m2": 1.22, "specific_resistance_fOhm_m2": 1.88}, "the_boundary": {"about": "In r²SCAN, against the perfect crystal with as many atoms. An atom is disturbed if its dozen or so nearest neighbours lie, as a root mean square, over 0.29 Å from their places on either side, where one of the wrong element counts as missing.", "repeat's_area_A2": 268.8, "excess_volume_A3_per_A2": 0.51, "disturbed_atoms_per_nm2": 33.9, "thickness_of_their_layer_A": 7.8, "change_in_pairs_within_3.49_A_per_nm2": {"Al–Al": -11.5, "Al–Sc": -8.2, "Sc–Sc": 1.5}, "shortest_distances_A": {"Al–Al": {"here": 2.46, "in_the_bulk": 2.89}, "Al–Sc": {"here": 2.7, "in_the_bulk": 2.89}, "Sc–Sc": {"here": 3.17, "in_the_bulk": 4.09}}, "roomiest_hole's_distance_to_its_atoms_A": {"here": 2.38, "in_the_bulk": 2.04}}, "structure": {"repeat_in_the_plane_A": [[12.923, 0.0, 0.0], [-1.2923, 20.7976, 0.0]], "lower_crystal": {"fills_the_heights_below_A": -0.127, "vectors_A": [[-12.923, 0.0, 0.0], [1.2923, -20.7976, 0.0], [3.8769, 8.2709, 0.2539]], "atoms_A": [["Sc", 9.046, -0.241, 1.27], ["Al", 6.462, 0.0, 0.0], ["Al", 7.108, 1.646, 2.285], ["Al", 8.4, 2.128, -0.254]]}, "atoms_between_A": [["Al", 6.462, 0.0, 0.0], ["Al", 5.815, 10.399, 0.0], ["Al", -0.646, 10.399, 0.0], ["Sc", 0.0, 0.0, 0.0], ["Al", 3.21, 18.654, 0.257], ["Al", 9.699, 18.663, 0.257], ["Al", 10.343, 8.296, 0.261], ["Sc", 3.876, 8.282, 0.262], ["Al", 8.421, 6.166, 0.508], ["Sc", 7.757, 16.526, 0.508], ["Al", 1.937, 6.159, 0.51], ["Al", 1.279, 16.527, 0.52], ["Al", 6.475, 4.036, 0.757], ["Sc", 0.002, 4.027, 0.757], ["Al", 5.808, 14.392, 0.762], ["Al", -0.654, 14.392, 0.77], ["Al", 10.994, 1.897, 1.0], ["Al", 4.524, 1.902, 1.013], ["Sc", 3.872, 12.274, 1.014], ["Al", 10.331, 12.274, 1.033], ["Sc", 7.765, 20.555, 1.248], ["Al", 1.282, 20.544, 1.274], ["Al", 1.927, 10.164, 1.278], ["Al", 8.403, 10.168, 1.293], ["Al", 5.818, 18.418, 1.482], ["Al", 6.473, 8.06, 1.525], ["Al", -0.646, 18.418, 1.544], ["Sc", -0.009, 8.045, 1.546], ["Sc", 3.855, 16.255, 1.765], ["Al", 10.347, 16.276, 1.773], ["Al", 4.514, 5.916, 1.776], ["Al", 10.991, 5.919, 1.792], ["Sc", 9.064, 3.792, 2.026], ["Al", 8.384, 14.139, 2.03], ["Al", 2.589, 3.8, 2.033], ["Al", 1.917, 14.12, 2.039], ["Al", 7.133, 1.659, 2.29], ["Sc", -0.021, 12.044, 2.294], ["Al", 0.633, 1.642, 2.297], ["Al", 6.449, 12.029, 2.309], ["Sc", 3.879, 20.339, 2.511], ["Al", 4.522, 9.925, 2.551], ["Al", 10.338, 20.305, 2.584], ["Al", 10.984, 9.945, 2.603], ["Al", 8.405, 18.183, 2.796], ["Al", 2.582, 7.797, 2.821], ["Sc", 9.056, 7.817, 2.822], ["Al", 1.936, 18.163, 2.844], ["Al", 7.132, 5.687, 3.018], ["Al", 0.666, 5.677, 3.048], ["Al", 6.438, 16.031, 3.05], ["Sc", -0.014, 16.024, 3.073], ["Sc", 5.184, 3.565, 3.279], ["Al", 11.646, 3.548, 3.303], ["Al", 4.509, 13.907, 3.342], ["Al", 10.997, 13.894, 3.353], ["Al", 9.744, 1.397, 3.53], ["Al", 3.226, 1.436, 3.539], ["Sc", 9.003, 11.828, 3.627], ["Al", 2.548, 11.796, 3.632], ["Al", 6.484, 20.059, 3.758], ["Sc", -0.005, 20.066, 3.837], ["Al", 7.098, 9.681, 3.89], ["Al", 0.631, 9.747, 3.891], ["Al", 4.604, 17.942, 3.921], ["Sc", 5.158, 7.534, 4.041], ["Al", 10.943, 17.925, 4.093], ["Al", 11.607, 7.593, 4.126], ["Sc", 9.035, 15.738, 4.241], ["Al", 2.551, 15.633, 4.277], ["Al", 9.71, 5.448, 4.362], ["Al", 3.256, 5.42, 4.395], ["Sc", 1.307, 3.292, 4.554], ["Al", 7.786, 3.345, 4.564], ["Al", 7.041, 13.714, 4.668], ["Al", 0.614, 13.587, 4.723], ["Al", 5.798, 1.222, 4.83], ["Sc", 5.151, 11.563, 4.849], ["Al", 12.326, 1.131, 4.892], ["Al", 11.612, 11.604, 4.985], ["Al", 2.575, 19.995, 5.018], ["Al", 3.183, 9.477, 5.059], ["Al", 9.665, 9.49, 5.151], ["Sc", 8.999, 19.84, 5.22], ["Al", 7.131, 17.653, 5.233], ["Sc", 1.285, 7.333, 5.308], ["Al", 7.747, 7.297, 5.349], ["Al", 0.437, 17.667, 5.454], ["Al", 5.972, 5.195, 5.536], ["Al", 12.293, 5.226, 5.584], ["Al", 11.642, 15.574, 5.647], ["Sc", 5.065, 15.685, 5.703], ["Al", 8.319, 1.039, 5.824], ["Al", 3.911, 3.061, 5.833], ["Sc", 10.423, 3.023, 5.835], ["Al", 3.141, 13.3, 5.937], ["Al", 2.988, 17.583, 5.943], ["Al", 9.688, 13.485, 5.994], ["Al", 2.031, 0.952, 6.197], ["Sc", 5.118, 19.53, 6.232], ["Al", 12.193, 9.307, 6.306], ["Al", 5.688, 9.154, 6.312], ["Al", 7.61, 11.47, 6.358], ["Al", 11.653, 19.491, 6.476], ["Al", 9.646, 17.075, 6.552], ["Sc", 10.319, 7.161, 6.798], ["Al", 1.846, 4.994, 6.863], ["Al", 8.526, 4.902, 6.879], ["Al", 7.656, 15.243, 6.925], ["Sc", 1.424, 15.357, 6.926], ["Al", 0.193, 2.799, 7.114], ["Al", 5.635, 13.286, 7.214], ["Sc", 6.542, 2.896, 7.244], ["Al", 1.679, 9.278, 7.299], ["Al", 8.129, 9.069, 7.356], ["Sc", 0.634, 11.929, 7.373], ["Al", 4.607, 0.778, 7.379], ["Al", 11.159, 0.69, 7.444], ["Al", 3.668, 11.017, 7.558], ["Sc", 1.594, 19.312, 7.602], ["Al", 4.393, 5.04, 7.604], ["Al", 3.784, 7.679, 7.615], ["Sc", 10.192, 11.019, 7.68], ["Al", 6.605, 17.598, 7.863], ["Al", 11.726, 14.197, 7.917], ["Al", 7.293, 20.503, 7.951], ["Al", 11.203, 4.658, 8.001], ["Sc", 6.592, 6.742, 8.015], ["Al", 0.157, 7.008, 8.093], ["Al", 4.025, 17.369, 8.167], ["Al", 9.498, 18.918, 8.211], ["Sc", -0.848, 17.252, 8.53], ["Al", 9.307, 2.615, 8.537], ["Sc", 2.917, 2.818, 8.651], ["Al", 8.963, 13.547, 8.661], ["Al", 2.712, 13.381, 8.709], ["Al", -0.505, 9.631, 9.013], ["Al", 4.845, 19.944, 9.065], ["Sc", 5.807, 9.619, 9.081], ["Al", -1.222, 20.15, 9.149], ["Al", 9.044, 5.791, 9.359], ["Al", 2.441, 5.695, 9.399], ["Sc", 8.521, 16.306, 9.446], ["Al", 1.845, 16.5, 9.45], ["Al", 5.145, 12.363, 9.609], ["Al", 11.743, 12.258, 9.68], ["Sc", 12.148, 2.086, 9.685], ["Al", 5.6, 1.905, 9.738], ["Al", 8.449, 8.499, 9.823], ["Sc", 1.985, 8.492, 9.952], ["Sc", 4.528, 15.197, 9.985], ["Al", 5.139, 4.652, 10.057], ["Al", 7.586, 18.946, 10.077], ["Al", 7.834, 11.335, 10.156], ["Al", 1.093, 18.953, 10.231], ["Al", 1.38, 11.358, 10.24], ["Al", 10.948, 15.246, 10.248], ["Al", 11.605, 4.724, 10.427], ["Al", 4.548, 7.391, 10.431], ["Al", 1.8, 0.926, 10.51], ["Sc", 8.218, 0.883, 10.525], ["Sc", 11.093, 7.489, 10.526], ["Al", 7.648, 3.687, 10.675], ["Sc", 0.649, 14.172, 10.679], ["Al", 10.314, 18.035, 10.724], ["Al", 3.761, 17.972, 10.729], ["Al", 7.088, 14.128, 10.792], ["Al", 1.244, 3.663, 10.965], ["Al", 10.352, 10.249, 10.966], ["Al", 3.892, 10.256, 11.093], ["Al", 9.583, 20.725, 11.218], ["Sc", 3.097, 20.685, 11.284], ["Sc", 7.064, 6.439, 11.395], ["Al", 6.417, 16.84, 11.409], ["Al", 0.631, 6.438, 11.453], ["Al", -0.085, 16.897, 11.474], ["Sc", 9.664, 13.049, 11.551], ["Al", 3.218, 13.082, 11.556], ["Al", 3.775, 2.64, 11.651], ["Al", 10.203, 2.633, 11.685], ["Al", 6.47, 9.212, 11.838], ["Al", -0.009, 9.247, 11.841], ["Al", 5.687, 19.622, 12.014], ["Sc", -0.787, 19.686, 12.104], ["Al", 2.527, 15.847, 12.123], ["Al", 9.632, 5.431, 12.17], ["Sc", 3.186, 5.41, 12.182], ["Al", 9.011, 15.831, 12.205], ["Al", -0.627, 12.015, 12.333], ["Sc", 5.823, 11.993, 12.341], ["Al", 6.338, 1.6, 12.496], ["Al", -0.116, 1.621, 12.523], ["Al", 9.058, 8.173, 12.6], ["Al", 2.586, 8.173, 12.681], ["Sc", 8.326, 18.602, 12.757], ["Al", 1.846, 18.598, 12.805], ["Al", 5.132, 14.77, 12.872], ["Al", 11.618, 14.762, 12.909], ["Al", 5.745, 4.356, 12.918], ["Sc", 12.2, 4.356, 13.036], ["Al", 8.409, 10.949, 13.064], ["Sc", 1.934, 10.951, 13.115], ["Al", 8.946, 0.565, 13.281], ["Al", 2.479, 0.585, 13.288], ["Al", 5.138, 7.143, 13.399], ["Al", 11.597, 7.146, 13.422], ["Sc", 4.46, 17.532, 13.48], ["Al", 10.922, 17.546, 13.505], ["Al", 1.268, 13.736, 13.606], ["Al", 7.731, 13.726, 13.621], ["Sc", 8.301, 3.331, 13.697], ["Al", 1.868, 3.324, 13.74], ["Sc", 10.976, 9.913, 13.879], ["Al", 4.515, 9.913, 13.897], ["Al", 3.781, 20.313, 14.044], ["Al", 10.231, 20.347, 14.049], ["Al", 7.701, 6.091, 14.193], ["Al", 7.054, 16.49, 14.212], ["Al", 1.248, 6.101, 14.229], ["Sc", 0.602, 16.495, 14.244], ["Al", 10.312, 12.674, 14.375], ["Al", 3.859, 12.678, 14.388], ["Sc", 4.444, 2.293, 14.51], ["Al", 10.882, 2.288, 14.534], ["Sc", 7.099, 8.866, 14.648], ["Al", 0.622, 8.863, 14.685], ["Al", 6.381, 19.275, 14.782], ["Al", -0.07, 19.279, 14.816], ["Al", 3.19, 15.445, 14.948], ["Sc", 9.657, 15.448, 14.968], ["Al", 3.824, 5.051, 14.989], ["Al", 10.263, 5.055, 14.998], ["Al", 6.448, 11.633, 15.148], ["Al", -0.012, 11.631, 15.156], ["Al", 7.025, 1.248, 15.292], ["Sc", 0.561, 1.257, 15.316], ["Al", 9.668, 7.821, 15.441], ["Sc", 3.203, 7.817, 15.468], ["Al", 8.974, 18.23, 15.532], ["Al", 2.526, 18.22, 15.544], ["Sc", 5.78, 14.403, 15.682], ["Al", -0.674, 14.401, 15.699], ["Al", 6.394, 4.009, 15.767], ["Al", -0.072, 4.012, 15.804], ["Al", 9.034, 10.583, 15.914], ["Al", 2.567, 10.59, 15.934], ["Al", 3.156, 0.208, 16.071], ["Sc", 9.608, 0.206, 16.085], ["Al", 5.774, 6.776, 16.223], ["Sc", 12.231, 6.78, 16.255], ["Al", 5.123, 17.181, 16.256], ["Al", 11.58, 17.183, 16.275], ["Al", 8.374, 13.349, 16.431], ["Sc", 1.913, 13.361, 16.431], ["Al", 8.962, 2.971, 16.558], ["Al", 2.509, 2.97, 16.567]], "upper_crystal": {"fills_the_heights_above_A": 16.633, "vectors_A": [[-12.923, 0.0, 0.0], [1.2923, -20.7976, 0.0], [2.5846, 6.5846, 0.2539]], "atoms_A": [["Sc", 7.059, 8.868, 14.728], ["Al", 4.475, 9.912, 13.966], ["Al", 5.121, 9.55, 16.76], ["Al", 6.413, 11.638, 15.236]]}}, "run_times": ["r²SCAN relaxation of the bulk, in our DFT code (4 atoms): 6 s on 16 vCPUs (AMD EPYC).", "search for the boundary's low forms, on the learned potentials NEP89, PET-MAD-XS and PET-MAD, 5 runs: 11,660 to 11,749 s each on 32 vCPUs (AMD EPYC, Intel Xeon).", "anneals by molecular dynamics, and relaxations with a learned potential, and not DFT, 3 runs (488 to 512 atoms): 762 to 862 s each on one shared H100.", "r²SCAN relaxation of a form of the boundary, in our DFT code, 24 runs (488 to 512 atoms): 16 to 33 s each on one H100.", "r²SCAN single points of the grains' perfect crystals, in our DFT code, 2 runs (4 atoms): 9 to 14 s each on one H100.", "r²SCAN single point of the bicrystal, in our DFT code, 2 runs (488 to 508 atoms): 70 to 78 s each on one H100.", "PBEsol relaxation of the bulk, in our DFT code (4 atoms): 6 s on 16 vCPUs (AMD EPYC).", "PBEsol single point of the bicrystal, in our DFT code (508 atoms): 25 s on one H100.", "PBEsol single points of the grains' perfect crystals, in our DFT code (4 atoms): 12 s on one H100.", "RPBE relaxation of the bulk, in our DFT code (4 atoms): 6 s on 16 vCPUs (AMD EPYC).", "RPBE single point of the bicrystal, in our DFT code (508 atoms): 31 s on one H100.", "RPBE single points of the grains' perfect crystals, in our DFT code (4 atoms): 12 s on one H100.", "r²SCAN transmission in our DFT code, 2 runs (720 to 728 atoms): 680 to 729 s each on one H100.", "PBEsol transmission in our DFT code (728 atoms): 634 s on one H100.", "LAK transmission in our DFT code (728 atoms): 2,216 s on one H100."]}